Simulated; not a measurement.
{"formula": "Ba2Re6S11", "space_group": "R-3c", "property": "surface energy and band edges", "of": {"face": "(0 0 0 1)", "terminations": ["Ba, with S at 1.74 Å, 3 S at 1.98 Å and 3 Re at 3.57 Å beneath it as cut", "S, with 3 Re at 1.84 Å, 3 S at 1.95 Å and Ba at 3.62 Å beneath it as cut"]}, "method": {"name": "r²SCAN on a slab", "program": "dft"}, "notes": ["The cut isn't flat, but goes round some atoms.", "The cut breaks 12.2 Ba–S (3.14 to 3.53 Å) and 4.1 Re–S (2.50 Å) bonds per nm², for the two new faces together.", "The slab's two sides differ, so its energy and stress are their means, and any pair of numbers is in the order of the terminations.", "The slab is bare and stoichiometric. A learned potential (PET-OMat) chose its cut.", "The values leave out spin–orbit coupling.", "The remaining notes are on the crystal's structure and ground state.", "The gap in r²SCAN is typically 20 to 30% too narrow, by our tests.", "With spin–orbit coupling a gap in r²SCAN is usually too narrow, so it needn't be nearer the real one than the gap without."], "caution": "Some of these results are doubtful; see the notes after them.", "values": {"mean_surface_energy_J_per_m2": null, "ionisation_energy_eV": null, "electron_affinity_eV": null}, "structure": {"cell": {"a": 9.247, "c": 32.119}, "sites": [["Ba", "12c", 0, 0, 0.1884], ["Re", "36f", 0.0216, 0.1721, 0.4664], ["S", "12c", 0, 0, 0.0908], ["S", "18e", 0.7315, 0, 0.25], ["S", "36f", 0.0133, 0.3872, 0.1968]], "relaxed_in": "r²SCAN", "starting_structure": "a measured one from the Crystallography Open Database", "slab": {"atoms": 76, "thickness_A": 21.4, "surface_cell": {"a": 9.25, "b": 9.25, "gamma": 120.0}}}, "ground_state": {"method": "r²SCAN", "program": "dft", "energy_above_hull_meV_per_atom": 0, "magnetic_order": "none"}, "notes_on_the_results": {"notes": ["As cut, the slab has an electric field inside, from a polar cut or from charge that passes between its sides, and it wasn't relaxed. Another termination of this face needn't have one. Such a field tilts a slab's levels, and makes its energy depend on its thickness. So its figures are unreliable, and none is given as a value.", "The remaining notes are on the crystal's structure and ground state.", "The ground state's band edges weren't searched for again with spin–orbit coupling, so its gap with that may be too wide."], "on_the_method": {"known_error": "None applies, since it gives no value."}}, "run_times": {"this_property": ["The learned potential PET-OMat, first guess at the structure, which DFT may not use (38 atoms): 9 s on 4 vCPUs (Intel Xeon).", "The learned potential PET-OMat, screening and relaxations of candidate slabs, 5 runs: from 1.9 min (at most 128 atoms, 1 face) to 8.8 min (at most 128 atoms, 11 faces) on 16 vCPUs, summing to 22 min.", "r²SCAN relaxation in a fixed cell, 4 runs (cell with vacuum, 5 steps): from 44 s (76 atoms, 4 k-points) to 89 s (114 atoms, 6 k-points) on 16 vCPUs (AMD EPYC), summing to 3.9 min.", "r²SCAN single point, 19 runs: from 20 s (38 atoms, 60 k-points) to 5.0 min (114 atoms, 30 k-points, cell with vacuum) on 16 vCPUs, summing to 29 min.", "r²SCAN single point, 4 runs (38 atoms): from 38 s (3×3×3 k-mesh) to 63 s (30 k-points) on 4 vCPUs (Intel Xeon), summing to 3.5 min.", "r²SCAN single point with band energies, 2 runs (114 atoms, cell with vacuum): 2.8 min (12 k-points, bands at 14 k-points) and 2.9 min (8 k-points, bands at 12 k-points) on 16 vCPUs (AMD EPYC).", "r²SCAN single point with band energies (38 atoms, 16 k-points, bands at 1 k-point): 21 s on 4 vCPUs (Intel Xeon).", "HSE06 single point with band energies (38 atoms, 16 k-points, bands at 3 k-points): 67 s on 32 vCPUs (Intel Xeon).", "HSE06 single point, 2 runs (76 atoms, 4 k-points, cell with vacuum): 3.0 to 7.2 min each on 16 vCPUs.", "Together these used 20 vCPU-hours.", "These runs were for 6 cuts of its faces together."]}}